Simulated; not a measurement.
{"formula": "Ni12Ga3Sn", "space_group": "P4/mmm", "property": "plasma frequency and Fermi velocity", "method": {"name": "r²SCAN", "program": "The DFT code and BoltzTraP2 26.3.1", "known_error": "In our tests on 28 metals, its plasma frequencies missed the measured ones by 13% in the median and were mostly too high, most of all in the magnets Fe and FeSn, at 1.7 and 2.6 times the measured."}, "notes": ["BoltzTraP2 interpolated the bands from 735 irreducible k-points. The sums over the Fermi surface are at 300 K, without spin–orbit coupling. The plasma frequency is Drude's, unscreened. All electrons are taken to have one mean free path λ, which isn't calculated. Correlations that make electrons heavier are left out.", "These are the figures of the magnetic order that is given, and can change much with that order."], "caution": "The crystal's structure or ground state is in some doubt; see the notes after the results.", "values": {"plasma_frequency_eV": 3.25, "rms_fermi_velocity_1e5_m_per_s": 2.94, "resistivity_times_mean_free_path_1e-16_ohm_m2": 16.8, "lowest_plasma_frequency_eV": 2.92, "highest_plasma_frequency_eV": 3.4, "resistivity_times_mean_free_path_along_best_axis_1e-16_ohm_m2": 15.1, "resistivity_times_mean_free_path_along_worst_axis_1e-16_ohm_m2": 21.6, "spin_polarisation_of_current_percent": 16}, "structure": {"cell": {"a": 3.591, "c": 14.214}, "sites": [["Ni", "1a", 0, 0, 0], ["Ni", "1b", 0, 0, 0.5], ["Ni", "2g", 0, 0, 0.2446], ["Ni", "4i", 0, 0.5, 0.1223], ["Ni", "4i", 0, 0.5, 0.3658], ["Ga", "1c", 0.5, 0.5, 0], ["Ga", "2h", 0.5, 0.5, 0.244], ["Sn", "1d", 0.5, 0.5, 0.5]], "relaxed_in": "r²SCAN", "starting_structure": "a calculated one from the Materials Project"}, "ground_state": {"method": "r²SCAN", "program": "dft", "energy_above_hull_meV_per_atom": 8, "magnetic_order": "ferromagnetic", "kind_of_order_is_decided_in_this_method": false}, "notes_on_the_results": {"notes": ["The plasma frequency is 3.40 eV in the ab plane and 2.92 along c, with a root mean square of 3.25.", "The resistivity times λ is 15.1 × 10⁻¹⁶ Ω m² in the ab plane and 21.6 along c, with a harmonic mean of 16.8.", "The mean plasma frequency is 2.47 eV for the majority spin and 2.11 eV for the minority spin, which add in squares. In these sums the two spins have 0.10 and 0.43 states per eV and atom, with root-mean-square velocities of 5.05 and 2.13 × 10⁵ m/s. With one relaxation time, the current's spin polarisation is 16%, in favour of the majority spin.", "The remaining notes are on the crystal's structure and ground state.", "The magnetic order is undecided, since the lowest states are too close to rank with confidence. DFT often gives a metal weak moments that the real one lacks, so this one's may not be real."]}, "run_times": {"this_property": ["r²SCAN single point with band energies, 12 runs (16 atoms, 1,352 k-points, spin-polarised): from 42 s to 2.8 min (both of those: bands at 160 k-points) on 16 vCPUs, summing to 19 min.", "BoltzTraP2, band interpolation and Boltzmann transport, 4 runs (16 atoms, 29 bands): from 6 s (56 irreducible k-points) to 11 s (735 irreducible k-points) on 4 vCPUs (AMD EPYC), summing to 32 s.", "Together these used 5.1 vCPU-hours."]}}